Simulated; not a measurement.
{"formula": "SrMg2Ni9", "space_group": "R-3m", "property": "plasma frequency and Fermi velocity", "method": {"name": "r²SCAN", "program": "The DFT code and BoltzTraP2 26.3.1", "known_error": "In our tests on 28 metals, its plasma frequencies missed the measured ones by 13% in the median and were mostly too high, most of all in the magnets Fe and FeSn, at 1.7 and 2.6 times the measured."}, "notes": ["BoltzTraP2 interpolated the bands from 396 irreducible k-points. The sums over the Fermi surface are at 300 K, without spin–orbit coupling. The plasma frequency is Drude's, unscreened. All electrons are taken to have one mean free path λ, which isn't calculated. Correlations that make electrons heavier are left out.", "These are the figures of the magnetic order that is given, and can change much with that order.", "The remaining notes are on the crystal's structure and ground state.", "r²SCAN can give a metal moments that are too large, or that the real one lacks, and can choose the wrong order."], "values": {"plasma_frequency_eV": 3.46, "rms_fermi_velocity_1e5_m_per_s": 2.89, "resistivity_times_mean_free_path_1e-16_ohm_m2": 13.9, "lowest_plasma_frequency_eV": 3.04, "highest_plasma_frequency_eV": 3.65, "resistivity_times_mean_free_path_along_best_axis_1e-16_ohm_m2": 12.6, "resistivity_times_mean_free_path_along_worst_axis_1e-16_ohm_m2": 17.6, "spin_polarisation_of_current_percent": 29}, "structure": {"cell": {"a": 4.884, "c": 23.397}, "sites": [["Sr", "3a", 0, 0, 0], ["Mg", "6c", 0, 0, 0.1444], ["Ni", "3b", 0, 0, 0.5], ["Ni", "6c", 0, 0, 0.3337], ["Ni", "18h", 0.1651, 0.8349, 0.2483]], "relaxed_in": "r²SCAN", "starting_structure": "a calculated one, made by putting other elements into a structure from the Materials Project or the Crystallography Open Database and relaxing it with the learned potential PET-OMat"}, "ground_state": {"method": "r²SCAN", "program": "dft", "energy_above_hull_meV_per_atom": 33, "magnetic_order": "ferromagnetic"}, "notes_on_the_results": {"notes": ["The plasma frequency is 3.65 eV in the ab plane and 3.04 along c, with a root mean square of 3.46.", "The resistivity times λ is 12.6 × 10⁻¹⁶ Ω m² in the ab plane and 17.6 along c, with a harmonic mean of 13.9.", "The mean plasma frequency is 2.78 eV for the majority spin and 2.06 eV for the minority spin, which add in squares. In these sums the two spins have 0.18 and 0.55 states per eV and atom, with root-mean-square velocities of 4.66 and 1.98 × 10⁵ m/s. With one relaxation time, the current's spin polarisation is 29%, in favour of the majority spin."]}, "run_times": {"this_property": ["r²SCAN single point with band energies, 5 runs (12 atoms, 784 k-points, spin-polarised): from 30 s (bands at 58 k-points) to 53 s (bands at 396 k-points) on 16 vCPUs (AMD EPYC), summing to 3.5 min.", "BoltzTraP2, band interpolation and Boltzmann transport, 3 runs (12 atoms, 21 bands): from 11 s (144 irreducible k-points) to 13 s (58 irreducible k-points) on 4 vCPUs (AMD EPYC), summing to 36 s.", "Together these used 58 vCPU-minutes."]}}